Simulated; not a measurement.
{"material": "amorphous HfAl₂O₅", "defect": "Ti in place of Al", "method": "These results are calculated by density functional theory, in the hybrid HSE06 unless a key names another functional. The film is modelled by 6 periodic cells, with no surface, which were chosen from 8 for a low energy and a wide gap. First the learned potential PET-MAD-S 1.6 quenched them from the melt at about 70 K/ps, with springs to keep hot anions from pairing. r²SCAN then aged each by keeping whichever of over 100 local disturbances lowered it, and r²SCAN+rVV10 relaxed it to zero stress. Plain r²SCAN then relaxed its atoms once more. Each site is a random Al atom of a cell. The film only relaxes about the defect, and isn't melted or annealed with it, so an impurity that was there during growth may be bonded otherwise. Our plane-wave PAW DFT code relaxed each charge at fixed volume and spin, first in r²SCAN (500 eV) from distorted starts and from the neighbouring charges' structures, and then in HSE06 (450 eV) from the best of those, at the k-point (¼, ¼, ¼), with Γ too for the band edges. Spin–orbit coupling and zero-point motion are left out. Charged cells have Kumagai and Oba's correction, and vertical levels that of Gake et al., both in our own code, with the film's dielectric constants from perturbation theory in r²SCAN, at Γ in one to three of its cells.", "known_error": "In our tests, mostly on vacancies, H and main-group guests in oxides and nitrides, a site's thermodynamic level in HSE06 moved by 0.05 eV in VASP at the same structures (root mean square), by 0.2 in a cell four times as large, and by 0.2 with 60% more starts, which moved a mean of six sites by 0.1. Most hardly moved, and a few by 1 eV or more. Those starts moved HSE06's vertical levels by 0.4 eV, and formation energies in both HSE06 and r²SCAN by 0.2, apart from two sites in Si₃N₄. Where we compared them, HSE06's gaps of such cells lay from about 1.5 eV under measured ones (SiO₂ and AlN) to about 1 over (Nb₂O₅), so whether a level near an edge is in a real film's gap isn't settled.", "check_against_measurements": "In HSE06, eleven vertical levels in amorphous oxides were 0.9 eV from measured absorption, photoemission and detrapping energies (root mean square), which misses our bar of 0.6, though an absorption also has the attraction that these leave out. The error in a change was 1.2 eV, against 2.1 for predicting none. HSE06's thermodynamic levels in two silicate glasses failed against redox potentials in melts: under 80% of pairs were in order, and changes were worse than predicting none. A melt compensates each charge and these cells don't, and the errors follow the defect's charge, by about 1 eV for each unit.", "definitions": "A level is the Fermi level at which two relaxed charges are equal in energy, whatever barrier lies between them. A vertical level keeps the atoms of its first charge, and has no attraction between electron and hole. Each method's edges are its own highest filled and lowest empty levels of the same cell with nothing added. They can be tail states, and they and the film's own traps can lie on the miscoordinated atoms that a fast quench leaves. U is the level at which a charge gains an electron less that at which it loses one. It is given only at sites where every carrier is on or beside the defect, and the spin on the Ti changes in both steps with no bond between anions made or broken, so its mean needn't be the difference of the mean levels. A carrier counts as spread if under about half of it lies in a sphere of 15 atoms' volume. So small a cell can't hold a shallow, hydrogen-like state. A state with no unpaired electron is spin-restricted. Each method has its own state of each charge, which is the lowest that it found, except that one with a spread carrier has to be 0.7 eV lower to count, and one with a carrier trapped elsewhere 0.5 eV. Charges that weren't tried can be lower, as the film itself can trap further carriers. A bond is any contact within 0.45 Å of the covalent radii's sum that no third atom bridges at over 80°. Formation energies have the Fermi level at the method's own valence edge, and exchange atoms with ω-Ti and fcc Al. They leave out what the glass itself gained, where undoing the defect shows a gain. If the Ti held all the change, its formal valence would be the charge plus 3. An atom's spin or share is that in its Voronoi cell.", "charges_tried": ["+1", "0", "−1"], "site": "2 of 6", "place_angstrom": [2.92, 1.14, 8.83], "bonds_of_the_Al_that_was_there_in_r2scan": "O at 1.79, O at 1.80, O at 1.82, O at 1.86, O at 2.03 Å", "the_host_cells_atoms_by_number_of_bonds_in_r2scan": {"Al": {"4": 13, "5": 8, "6": 7}, "Hf": {"6": 6, "7": 7, "8": 1}, "O": {"2": 2, "3": 49, "4": 19}}, "structure_before_relaxing_made_from_the_r2scan_host": {"lattice_angstrom": [[10.732, -0.236, -0.228], [-0.23, 10.615, 0.02], [-0.227, 0.023, 10.949]], "positions_angstrom": {"Al1": [4.7, 9.43, 9.65], "Al2": [5.49, 3.4, 0.52], "Al3": [5.31, 6.59, 3.25], "Al4": [2.24, 4.52, 8.93], "Al5": [5.73, 9.26, 7.14], "Al6": [6.22, 8.2, 0.74], "Al7": [2.58, 7.55, 4.81], "Al8": [5.25, 9.54, 4.17], "Al9": [9.05, 7.23, 0.06], "Al10": [7.95, 2.32, 3.15], "Al11": [4.5, 2.11, 3.25], "Al12": [7.86, 7.38, 3.32], "Al13": [5.04, 6.18, 6.59], "Al14": [5.91, 1.43, 9.15], "Al15": [9.43, 2.27, 7.7], "Al16": [-0.6, 1.37, 5.15], "Al17": [4.65, 0.27, 1.13], "Al18": [2.67, 4.89, 3.55], "Al19": [5.08, 3.78, 8.22], "Al20": [10.55, 3.86, 3.59], "Al21": [0.62, 2.43, 10.45], "Al22": [8.09, 4.91, 1.52], "Al23": [1.06, 1.83, 2.57], "Al24": [8.66, 4.99, 9.36], "Al25": [5.43, 4.01, 4.84], "Al26": [6.66, 6.83, 8.88], "Al27": [0.74, 5.28, 6.14], "Hf28": [8.53, -0.19, 9.1], "Hf29": [0.55, 10.45, 7.16], "Hf30": [2.9, 3.01, 6.3], "Hf31": [6.69, 1.67, 5.87], "Hf32": [3.79, 6.57, 0.07], "Hf33": [2.6, 7.97, 8.03], "Hf34": [10.46, 7.96, 4.89], "Hf35": [9.47, 9.7, 1.72], "Hf36": [1.23, 9.52, 10.48], "Hf37": [2.37, 10.08, 3.18], "Hf38": [0.43, 5.35, 0.76], "Hf39": [8.85, 2.06, 0.38], "Hf40": [9.8, 7.6, 8.19], "Hf41": [8.47, 5.2, 6.17], "O42": [7.37, 1.32, 10.04], "O43": [5.61, 3.12, 9.79], "O44": [8.56, 1.0, 2.12], "O45": [9.34, 3.96, -0.15], "O46": [6.26, 10.12, 8.63], "O47": [1.96, 6.53, 0.77], "O48": [9.52, 6.05, 1.44], "O49": [4.96, 7.33, 1.59], "O50": [9.13, 8.64, 3.42], "O51": [10.24, 9.81, 8.72], "O52": [1.07, 6.51, 4.94], "O53": [5.51, 7.72, 10.0], "O54": [2.69, 1.59, 3.19], "O55": [4.2, 3.96, 3.42], "O56": [10.38, 6.22, 6.79], "O57": [1.9, 4.11, 4.96], "O58": [4.45, 4.78, 0.48], "O59": [4.18, 9.16, 7.9], "O60": [0.35, -0.11, 5.1], "O61": [10.02, 4.21, 5.24], "O62": [8.95, 3.92, 7.9], "O63": [4.89, 0.15, 2.99], "O64": [1.16, 4.1, 10.24], "O65": [5.64, 5.45, 8.22], "O66": [8.44, 1.53, 4.71], "O67": [5.61, 9.82, 0.44], "O68": [3.46, 6.46, 3.61], "O69": [-0.24, 8.7, 0.62], "O70": [7.01, 5.95, 2.56], "O71": [1.09, 4.65, 2.64], "O72": [3.33, 3.12, 8.55], "O73": [2.4, 1.25, 7.08], "O74": [1.44, 8.68, 6.45], "O75": [8.18, 8.29, 9.41], "O76": [8.15, 6.2, 7.97], "O77": [7.16, 3.35, 1.19], "O78": [6.3, 2.51, 3.73], "O79": [7.91, 8.2, 1.21], "O80": [7.03, 3.76, 5.82], "O81": [9.57, 8.8, 6.56], "O82": [0.73, 0.12, 2.37], "O83": [0.29, 2.5, 1.15], "O84": [4.73, 2.02, 1.36], "O85": [9.45, 0.06, -0.01], "O86": [5.92, 10.25, 5.67], "O87": [3.42, 6.95, 6.39], "O88": [2.99, 6.09, 9.05], "O89": [5.65, 2.14, 7.56], "O90": [9.93, 6.18, 9.88], "O91": [-0.16, 1.77, 6.82], "O92": [1.49, 4.33, 7.38], "O93": [4.53, 2.18, 5.2], "O94": [6.24, 8.18, 3.67], "O95": [9.89, 1.83, 9.33], "O96": [4.4, 0.63, 9.7], "O97": [8.98, 3.76, 2.75], "O98": [2.82, 10.04, 1.22], "O99": [1.99, 10.06, 8.61], "O100": [8.11, 1.12, 7.39], "O101": [6.15, 7.59, 7.14], "O102": [7.46, 5.95, 10.43], "O103": [1.76, 1.18, 10.21], "O104": [3.13, 8.56, 10.18], "O105": [1.31, 8.53, 3.74], "O106": [0.9, 7.92, 9.18], "O107": [0.13, 2.37, 3.92], "O108": [3.63, 9.02, 4.52], "O109": [5.69, 5.81, 4.9], "O110": [8.69, 6.62, 4.74], "O111": [4.43, 4.34, 6.48], "Ti112": [2.92, 1.14, 8.83]}}, "gap_in_hse06_ev": 5.89, "gap_in_r2scan_ev": 4.81, "levels": [{"charges": "+1/0", "above_valence_edge_in_hse06_ev": 3.49, "below_conduction_edge_in_hse06_ev": 2.39, "above_valence_edge_in_r2scan_ev": 2.92}, {"charges": "0/−1", "above_valence_edge_in_hse06_ev": 4.74, "below_conduction_edge_in_hse06_ev": 1.14, "above_valence_edge_in_r2scan_ev": 3.82}], "vertical_levels": [{"from_charge": "+1", "to_charge": "0", "above_valence_edge_in_hse06_ev": 5.46, "below_conduction_edge_in_hse06_ev": 0.43}, {"from_charge": "0", "to_charge": "+1", "above_valence_edge_in_hse06_ev": 1.97, "below_conduction_edge_in_hse06_ev": 3.92}, {"from_charge": "0", "to_charge": "−1", "above_valence_edge_in_hse06_ev": 6.08, "below_conduction_edge_in_hse06_ev": -0.19, "notes_on_hse06": ["Here it lies within the conduction band."]}, {"from_charge": "−1", "to_charge": "0", "above_valence_edge_in_hse06_ev": 3.33, "below_conduction_edge_in_hse06_ev": 2.56}], "u_by_charge_in_hse06_ev": {"0": 1.25}, "states_in_hse06": [{"charge": "+1", "unpaired_electrons": 0, "lowest_of_the_charges_tried_at_fermi_levels": "below 3.49 eV", "formation_energy_in_r2scan_ev": -2.25, "correction_included_in_hse06_ev": 0.21, "bonds_of_the_added_Ti": "O at 1.73, O at 1.82, O at 1.88, O at 1.92, O at 2.15 Å", "unpaired_electrons_tried_in_either_method": [0], "starts": {"HSE06": 1, "r²SCAN": 7}, "largest_force_ev_per_angstrom": 0.04, "relaxed_positions_of_atoms_that_moved_over_0.15_angstrom": {"Al21": [0.55, 2.72, 10.5], "Hf36": [1.3, 8.97, 10.76], "Hf38": [0.41, 5.57, 0.76], "O47": [1.92, 6.93, 0.62], "O51": [10.02, 9.76, 8.57], "O59": [4.06, 9.33, 7.91], "O64": [1.13, 4.37, 10.27], "O72": [3.34, 3.24, 8.47], "O96": [4.45, 0.62, 9.86], "O99": [1.73, 10.26, 9.05], "O103": [2.01, 1.85, 10.34], "Ti112": [2.89, 1.21, 9.0]}}, {"charge": "0", "unpaired_electrons": 1, "carriers": "on or beside the defect", "lowest_of_the_charges_tried_at_fermi_levels": "above 3.49 eV and below 4.74 eV", "formation_energy_in_r2scan_ev": 0.67, "bonds_of_the_added_Ti": "O at 1.94, O at 1.95, O at 1.96, O at 1.97, O at 2.12 Å", "atoms_with_most_spin": [{"atom": "Ti112", "spin": 0.89}], "unpaired_electrons_tried_in_either_method": [1], "starts": {"HSE06": 1, "r²SCAN": 8}, "largest_force_ev_per_angstrom": 0.01, "relaxed_positions_of_atoms_that_moved_over_0.15_angstrom": {"O72": [3.35, 3.25, 8.49], "O89": [5.49, 2.04, 7.57], "O96": [4.48, 0.61, 9.91], "O103": [1.69, 1.07, 10.29]}}, {"charge": "−1", "unpaired_electrons": 2, "carriers": "on or beside the defect", "lowest_of_the_charges_tried_at_fermi_levels": "above 4.74 eV", "formation_energy_in_r2scan_ev": 4.48, "correction_included_in_hse06_ev": 0.02, "bonds_of_the_added_Ti": "O at 1.99, O at 2.01, O at 2.08, O at 2.10, O at 2.11 Å", "atoms_with_most_spin": [{"atom": "Ti112", "spin": 1.45}], "other_minima": [{"uncorrected_energy_over_this_in_hse06_ev": 0.4, "unpaired_electrons": 0}], "unpaired_electrons_tried_in_either_method": [0, 2], "starts": {"HSE06": 2, "r²SCAN": 12}, "largest_force_ev_per_angstrom": 0.022, "relaxed_positions_of_atoms_that_moved_over_0.15_angstrom": {"O72": [3.36, 3.27, 8.43], "O73": [2.38, 1.25, 6.89], "O96": [4.42, 0.57, 9.98], "O103": [1.67, 0.95, 10.54], "Ti112": [2.81, 1.29, 8.83]}}]}